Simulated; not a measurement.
{"formula": "BaRh6Si4", "space_group": "P-6m2", "property": "plasma frequency and Fermi velocity", "method": {"name": "r²SCAN", "program": "The DFT code and BoltzTraP2 26.3.1", "known_error": "In our tests on 28 metals, its plasma frequencies missed the measured ones by 13% in the median and were mostly too high, most of all in the magnets Fe and FeSn, at 1.7 and 2.6 times the measured."}, "notes": ["BoltzTraP2 interpolated the bands from 126 irreducible k-points. The sums over the Fermi surface are at 300 K, without spin–orbit coupling. The plasma frequency is Drude's, unscreened. All electrons are taken to have one mean free path λ, which isn't calculated. Correlations that make electrons heavier are left out."], "values": {"plasma_frequency_eV": 3.08, "rms_fermi_velocity_1e5_m_per_s": 4.18, "resistivity_times_mean_free_path_1e-16_ohm_m2": 22.8, "lowest_plasma_frequency_eV": 2.94, "highest_plasma_frequency_eV": 3.35, "resistivity_times_mean_free_path_along_best_axis_1e-16_ohm_m2": 19.6, "resistivity_times_mean_free_path_along_worst_axis_1e-16_ohm_m2": 24.9}, "structure": {"cell": {"a": 7.102, "c": 3.801}, "sites": [["Ba", "1a", 0, 0, 0], ["Rh", "3j", 0.5333, 0.4667, 0], ["Rh", "3k", 0.203, 0.797, 0.5], ["Si", "1c", "1/3", "2/3", 0], ["Si", "3k", 0.7924, 0.2076, 0.5]], "relaxed_in": "r²SCAN", "starting_structure": "a calculated one from the Open Quantum Materials Database"}, "ground_state": {"method": "r²SCAN", "program": "dft", "energy_above_hull_meV_per_atom": 35, "magnetic_order": "none"}, "notes_on_the_results": {"notes": ["The plasma frequency is 2.94 eV in the ab plane and 3.35 along c, with a root mean square of 3.08. On their own k-mesh, these sums have 0.31 states per eV and atom at the Fermi level.", "The resistivity times λ is 24.9 × 10⁻¹⁶ Ω m² in the ab plane and 19.6 along c, with a harmonic mean of 22.8."]}, "run_times": {"this_property": ["r²SCAN single point with band energies (11 atoms, 360 k-points, bands at 56 k-points): 28 s on 4 vCPUs (AMD EPYC).", "r²SCAN single point with band energies, 2 runs (11 atoms, 360 k-points): 12 s (bands at 126 k-points) and 21 s (bands at 320 k-points) on 16 vCPUs (AMD EPYC).", "BoltzTraP2, band interpolation and Boltzmann transport, 2 runs (11 atoms, 6 bands): 4 s (56 irreducible k-points) and 4 s (126 irreducible k-points) on 4 vCPUs (AMD EPYC).", "Together these used 11 vCPU-minutes."]}}